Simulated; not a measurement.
{"formula": "HfZr3Se8", "space_group": "R-3m", "property": "infrared spectrum", "method": {"name": "r²SCAN+rVV10, from the harmonic vibrations at Γ and the Born charges, with the response to a field in r²SCAN", "program": "dft", "known_error": "In our tests of r²SCAN on 200 measured infrared and Raman lines of 41 crystals, half of the frequencies were within 1.6% and nine in ten within 7%, soft ones worst, but no intensity was compared with a measurement."}, "notes": ["By symmetry, the optical modes are 3A1g + 4Eg, seen in Raman spectra alone; 5A2u + 7Eu, seen in infrared spectra alone; and 2A1u + A2g, seen in neither.", "Only a few kinds of bond are examined in naming a mode's motion, so it may also stretch others.", "The lines are at their harmonic, transverse frequencies. Stability away from Γ wasn't calculated. Intensities are areas, averaged over directions and for a mole of the formula as it's written. A relative one has the largest as 100, and is null where symmetry forbids the line. Brackets give the direction of the field that is absorbed. Only the main shares of the kinetic energy are given.", "The values leave out spin–orbit coupling.", "The remaining notes are on the crystal's structure and ground state.", "With spin–orbit coupling a gap in r²SCAN+rVV10 is usually too narrow, so it needn't be nearer the real one than the gap without."], "caution": "The crystal's structure or ground state is in some doubt; see the notes after the results.", "structure": {"cell": {"a": 7.564, "c": 19.052}, "sites": [["Hf", "3a", 0, 0, 0], ["Zr", "9e", 0.5, 0, 0], ["Se", "6c", 0, 0, 0.251], ["Se", "18h", 0.1653, 0.8347, 0.082]], "relaxed_in": "r²SCAN+rVV10", "starting_structure": "a calculated one from the Alexandria database"}, "values": {"infrared_active_lines": 12, "strongest_line_cm-1": 110, "its_intensity_km_per_mol": 6091, "total_intensity_km_per_mol": 6588, "highest_polar_longitudinal_frequency_cm-1": 263, "lines": [{"frequency_cm-1": 54, "symmetry": "A2u (∥ c)", "relative_intensity": 0, "raman_active": false, "kinetic_energy": "Hf 55%, Se 27%, Zr 18%"}, {"frequency_cm-1": 59, "symmetry": "Eu (⊥ c)", "relative_intensity": 0, "raman_active": false, "kinetic_energy": "Zr 64%, Se 36%"}, {"frequency_cm-1": 82, "symmetry": "Eu (⊥ c)", "relative_intensity": 0, "raman_active": false, "kinetic_energy": "Hf 52%, Zr 38%"}, {"frequency_cm-1": 87, "symmetry": "A1u", "relative_intensity": null, "raman_active": false, "kinetic_energy": "Zr 89%"}, {"frequency_cm-1": 110, "symmetry": "Eu (⊥ c)", "relative_intensity": 100, "raman_active": false, "kinetic_energy": "Zr 50%, Se 39%", "motion": "stretches Zr–Se"}, {"frequency_cm-1": 116, "symmetry": "Eu (⊥ c)", "relative_intensity": 0, "raman_active": false, "kinetic_energy": "Se 93%"}, {"frequency_cm-1": 121, "symmetry": "A1u", "relative_intensity": null, "raman_active": false, "kinetic_energy": "Se 89%", "motion": "stretches Zr–Se"}, {"frequency_cm-1": 128, "symmetry": "Eu (⊥ c)", "relative_intensity": 2, "raman_active": false, "kinetic_energy": "Se 62%, Zr 36%"}, {"frequency_cm-1": 131, "symmetry": "A2u (∥ c)", "relative_intensity": 0, "raman_active": false, "kinetic_energy": "Se 71%, Zr 23%"}, {"frequency_cm-1": 145, "symmetry": "A2g", "relative_intensity": null, "raman_active": false, "kinetic_energy": "Se 100%"}, {"frequency_cm-1": 145, "symmetry": "Eg", "relative_intensity": null, "raman_active": true, "kinetic_energy": "Se 100%"}, {"frequency_cm-1": 149, "symmetry": "Eg", "relative_intensity": null, "raman_active": true, "kinetic_energy": "Se 100%"}, {"frequency_cm-1": 166, "symmetry": "Eg", "relative_intensity": null, "raman_active": true, "kinetic_energy": "Se 100%"}, {"frequency_cm-1": 166, "symmetry": "A1g", "relative_intensity": null, "raman_active": true, "kinetic_energy": "Se 100%"}, {"frequency_cm-1": 169, "symmetry": "A2u (∥ c)", "relative_intensity": 0, "raman_active": false, "kinetic_energy": "Se 84%", "motion": "stretches Hf–Se"}, {"frequency_cm-1": 177, "symmetry": "Eu (⊥ c)", "relative_intensity": 0, "raman_active": false, "kinetic_energy": "Se 77%, Zr 23%", "motion": "stretches Zr–Se"}, {"frequency_cm-1": 195, "symmetry": "Eg", "relative_intensity": null, "raman_active": true, "kinetic_energy": "Se 100%"}, {"frequency_cm-1": 196, "symmetry": "A1g", "relative_intensity": null, "raman_active": true, "kinetic_energy": "Se 100%"}, {"frequency_cm-1": 197, "symmetry": "A1g", "relative_intensity": null, "raman_active": true, "kinetic_energy": "Se 100%"}, {"frequency_cm-1": 243, "symmetry": "A2u (∥ c)", "relative_intensity": 3, "raman_active": false, "kinetic_energy": "Zr 52%, Se 39%", "motion": "stretches Zr–Se"}, {"frequency_cm-1": 243, "symmetry": "Eu (⊥ c)", "relative_intensity": 2, "raman_active": false, "kinetic_energy": "Zr 61%, Se 25%", "motion": "stretches Zr–Se"}, {"frequency_cm-1": 261, "symmetry": "A2u (∥ c)", "relative_intensity": 0, "raman_active": false, "kinetic_energy": "Zr 79%, Se 20%", "motion": "stretches Zr–Se"}]}, "ground_state": {"method": "r²SCAN+rVV10", "program": "dft", "energy_above_hull_meV_per_atom": 10, "magnetic_order": "none"}, "notes_on_the_results": {"notes": ["The Born charges, as means over directions and each element's atoms, are 5.04 for Hf, 5.46 for Zr and −2.68 for Se. A line's dipole needn't follow from the mean Born charges, since their principal values run from 1.66 to 6.72 for Hf, from 1.86 to 7.31 for Zr and from −3.63 to −0.90 for Se.", "The remaining notes are on the crystal's structure and ground state.", "The crystal's relaxation began in space group C2/m with 12 atoms in the primitive cell, and ended within 0.03 Å of the higher symmetry of space group R-3m.", "At its size, the gap in r²SCAN+rVV10 is typically 20 to 40% too narrow, by our tests, and can be under half the real one."]}, "run_times": {"this_property": ["r²SCAN+rVV10 finite-difference Γ-point phonons with their ground state (12 atoms, 5×5×5 k-mesh): 5.4 min on 16 vCPUs (Intel Xeon).", "r²SCAN DFPT permittivity and Born charges with their ground state (12 atoms, 5×5×5 k-mesh, 7×7×7 k-mesh for the density and further k-points of its own for the field's response): 11 min on 16 vCPUs (Intel Xeon).", "Together these used 4.3 vCPU-hours."]}}